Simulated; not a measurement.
{"formula": "CaSnO3", "space_group": "C2/c", "property": "effective masses", "method": {"name": "r²SCAN without spin–orbit coupling or phonons, as the bare bands' conductivity masses, averaged over each edge's carriers at 300 K", "program": "The DFT code and BoltzTraP2 26.3.1", "known_error": "In our tests against HSE06 with spin–orbit coupling, r²SCAN's mean masses were 8% off for the electrons of 12 semiconductors and 13% off for the holes of nine, which were mostly too light."}, "notes": ["A carrier's mass is the harmonic mean over directions.", "The distance to the next band is the least at one k-point, among the states within 0.1 eV of the edge.", "Coordinates of k are in the reciprocal axes of the conventional cell.", "The remaining notes are on the crystal's structure and ground state.", "The gap in r²SCAN is typically 20 to 30% too narrow, by our tests."], "structure": {"cell": {"a": 9.719, "b": 5.644, "c": 9.68, "beta": 109.43}, "sites": [["Ca", "8f", 0.1362, 0.2247, 0.6353], ["Sn", "4c", 0.25, 0.25, 0], ["Sn", "4e", 0, 0.2599, 0.25], ["O", "8f", 0.0708, 0.2406, 0.0707], ["O", "8f", 0.1523, 0.4841, 0.8368], ["O", "8f", 0.1596, 0.0164, 0.3521]], "relaxed_in": "r²SCAN", "starting_structure": "a calculated one from the Alexandria database"}, "values": {"electron_mass_mₑ": 0.39, "electron_masses_by_direction_mₑ": {"along b": 0.34, "at 2° from [10−1]": 0.38, "at 2° from [101]": 0.46}, "electron_density_of_states_mass_mₑ": 0.39, "effective_density_of_conduction_states_at_300_K_per_cm3": 6e+18, "conduction_bottom_at": "Γ", "distance_to_the_next_conduction_band_eV": 2.09, "hole_mass_mₑ": 2.3, "hole_masses_by_direction_mₑ": {"along [101]": 1.2, "along b": 2.7, "along [10−1]": 9.0}, "hole_density_of_states_mass_mₑ": 3.2, "effective_density_of_valence_states_at_300_K_per_cm3": 1.4e+20, "valence_top_at": "zone-boundary point k = (1, 0, 0)", "distance_to_the_next_valence_band_eV": 0.03}, "ground_state": {"method": "r²SCAN", "program": "dft", "energy_above_hull_meV_per_atom": 30, "magnetic_order": "none"}, "notes_on_the_results": {"notes": ["The remaining notes are on the crystal's structure and ground state.", "The crystal lies 30 meV per atom above another structure of this formula, a measured one (COD 9015404) in space group Pnma."]}, "run_times": {"this_property": ["r²SCAN single point with band energies, 5 runs (20 atoms, 32 k-points): from 11 s (bands at 73 k-points) to 34 s (bands at 320 k-points) on 16 vCPUs (AMD EPYC), summing to 98 s.", "r²SCAN single point with band energies (20 atoms, 32 k-points, bands at 5 k-points): 14 s on 4 vCPUs (AMD EPYC).", "BoltzTraP2, band interpolation and Boltzmann transport (20 atoms, 10 bands, 595 irreducible k-points): 40 s on 4 vCPUs (AMD EPYC).", "Together these used 30 vCPU-minutes."]}}